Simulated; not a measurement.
{"formula": "BaSn6Bi2", "space_group": "C2/m", "property": "Mössbauer parameters", "of": {"nucleus": "119Sn"}, "method": {"name": "r²SCAN+rVV10", "program": "dft", "known_error": "In our tests its isomer shifts missed 27 measured ones by 0.12 mm/s on average, and its splittings were typically a quarter off, and too large for tin(II)."}, "notes": ["The parameters are for atoms at rest. Velocities are for the γ ray of 23.87 keV. The splitting has the sign of eQVzz, for the excited level's tabulated quadrupole moment Q of −132 mb (Stone, IAEA, INDC(NDS)-0833, 2021). A site's number counts its element's sites in the structure's order.", "The isomer shift is against CaSnO₃ or SnO₂, from the density at the nucleus by a straight line that is fitted to the measured shifts of 27 sites. How well it ranks similar crystals hasn't been tested.", "Spin–orbit coupling is left out, which can move the gradients at and beside Sn and Bi. In our tests it moved some heavy elements' by next to nothing, and Bi's in Bi₂Se₃ by over half."], "structure": {"cell": {"a": 7.977, "b": 10.845, "c": 6.711, "beta": 103.07}, "sites": [["Ba", "2a", 0, 0, 0], ["Sn", "4h", 0, 0.1375, 0.5], ["Sn", "8j", 0.1784, 0.2821, 0.2152], ["Bi", "4i", 0.4586, 0, 0.2693]], "relaxed_in": "r²SCAN+rVV10", "starting_structure": "a calculated one from the Alexandria database"}, "values": {"sites": {"Sn1": {"isomer_shift_mm_per_s": 2.18, "quadrupole_splitting_mm_per_s": 0.57, "Vzz_1e21_V_per_m2": -6.55, "asymmetry": 0.58, "Vzz_axis": "at 32° to its shortest bond (to Sn)"}, "Sn2": {"isomer_shift_mm_per_s": 2.66, "quadrupole_splitting_mm_per_s": 0.98, "Vzz_1e21_V_per_m2": -10.9, "asymmetry": 0.71, "Vzz_axis": "at 51° to its shortest bond (to Sn)"}}, "mean_isomer_shift_mm_per_s": 2.5}, "ground_state": {"method": "r²SCAN+rVV10", "program": "dft", "energy_above_hull_meV_per_atom": 71, "magnetic_order": "none"}, "notes_on_the_results": {"notes": ["By Löwdin's projections, Sn1's valence shell holds 1.41 s and 2.60 p electrons, of which the p orbital along the axis of Vzz holds 0.91 electrons, and the two across it 0.84 each on average; Sn2's valence shell holds 1.59 s and 2.40 p electrons, of which the p orbital along the axis of Vzz holds 0.88 electrons, and the two across it 0.76 each on average. These counts move charge from anions to cations, so they compare only between sites with like neighbours, and to about 0.03 electron. In our tests an imbalance of under 0.2 electron followed the gradient poorly. In a few test crystals an s electron was worth about +3.6 mm/s of shift, and a p electron −0.4."]}, "run_times": {"this_property": ["r²SCAN+rVV10 single point with electric field gradients, 2 runs (9 atoms): 23 s (640 k-points) and 45 s (1,536 k-points) on 16 vCPUs (AMD EPYC).", "r²SCAN+rVV10 single point (9 atoms, 360 k-points): 21 s on 16 vCPUs (AMD EPYC).", "Together these used 24 vCPU-minutes."]}}